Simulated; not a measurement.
{"series": "CH2CNCH* → CHCNCH* + H*, on the clean faces of conductors", "what_changes": "the face", "about": "These values are gathered from the members' own records, and the series may have further members that aren't given here. A pair of members is compared in the methods that have both. The methods disagree on it if two put it in opposite orders, each by more than any stated margin, and it's otherwise too close to tell if one is within that margin. Signs are counted likewise. A percentage is null where the mean size is within the margin. Agreement between methods doesn't show that they're right.", "quantities": [{"quantity": "the reaction's energy, in eV", "methods_and_checks": ["Plane-wave PAW DFT. rev-vdW-DF2 made the structures and vibrations, from starts that learned potentials proposed, and r²SCAN+rVV10, optB88-vdW and RPBE are single points on those structures. optB88-vdW is close kin to rev-vdW-DF2, so their agreement shows little, and RPBE has no dispersion, so it binds large fragments too weakly. A star marks what is adsorbed. Each fragment is alone in its cell on a clean face, where a film that grows is crowded and rough. Energies are electronic, with no zero-point energy unless they say so. Against 9 binding energies of H, O and small molecules on Ru, Rh and Ir, derived from measurements, the mean absolute error was 0.33 eV (29% of the mean size) in rev-vdW-DF2, 0.49 (43%) in r²SCAN+rVV10, 0.33 (29%) in optB88-vdW and 0.29 (25%) in RPBE. In rev-vdW-DF2, all of them were too strong. RPBE's error is mostly that of NH₃ and two alkanes, which it binds too weakly or not at all. In rev-vdW-DF2, 7 differences between them of over 0.2 eV (0.61 on average) were 25% off, and 100% had the right sign. So rev-vdW-DF2 missed our pass mark (0.2 eV and 25%, with differences under 50% off and 85% right in sign). Trends between faces are barely tested. No measured case had a halogen, a precursor or a large ligand, or was on Mo or a compound."], "members": [{"member": "Ir(111)", "rev-vdW-DF2": -0.23, "r²SCAN+rVV10": -0.35, "optB88-vdW": -0.17, "RPBE": -0.17}, {"member": "IrAl(110)", "rev-vdW-DF2": -0.08, "r²SCAN+rVV10": -0.17, "optB88-vdW": -0.04, "RPBE": -0.01}], "agreement": {"margin": 0.05, "all methods but RPBE": {"on_each_member's_sign": {"agree": 1, "disagree": 0, "too_close_to_tell": 1}, "on_each_pair's_order": {"agree": 1, "disagree": 0}}, "all methods": {"on_each_member's_sign": {"agree": 1, "disagree": 0, "too_close_to_tell": 1}, "on_each_pair's_order": {"agree": 1, "disagree": 0}}, "r²SCAN+rVV10 against rev-vdW-DF2": {"on_each_member's_sign": {"agree": 2, "disagree": 0}, "on_each_pair's_order": {"agree": 1, "disagree": 0}, "mean_difference": -0.105, "mean_absolute_difference_as_percent_of_the_mean_size": 67.7, "mean_absolute_difference_in_changes_between_members_as_percent_of_their_mean_size": 20.0}, "optB88-vdW against rev-vdW-DF2": {"on_each_member's_sign": {"agree": 1, "disagree": 0, "too_close_to_tell": 1}, "on_each_pair's_order": {"agree": 1, "disagree": 0}, "mean_difference": 0.05, "mean_absolute_difference_as_percent_of_the_mean_size": 32.3, "mean_absolute_difference_in_changes_between_members_as_percent_of_their_mean_size": 13.3}, "RPBE against rev-vdW-DF2": {"on_each_member's_sign": {"agree": 1, "disagree": 0, "too_close_to_tell": 1}, "on_each_pair's_order": {"agree": 1, "disagree": 0}, "mean_difference": 0.065, "mean_absolute_difference_as_percent_of_the_mean_size": 41.9, "mean_absolute_difference_in_changes_between_members_as_percent_of_their_mean_size": 6.7}}}, {"quantity": "the barrier, as the rise from the reactants to the highest of them, the top and the products, in eV", "methods_and_checks": ["Plane-wave PAW DFT. rev-vdW-DF2 made the structures and vibrations, from starts that learned potentials proposed, and r²SCAN+rVV10, optB88-vdW and RPBE are single points on those structures. optB88-vdW is close kin to rev-vdW-DF2, so their agreement shows little, and RPBE has no dispersion, so it binds large fragments too weakly. A star marks what is adsorbed. Each fragment is alone in its cell on a clean face, where a film that grows is crowded and rough. Energies are electronic, with no zero-point energy unless they say so. Against 15 barriers of small molecules on Ru, Rh, Ir and NiAl, derived from measurements (three are those of functionals that match molecular beams, one of them RPBE), the mean absolute error was 0.41 eV (46% of the mean size) in rev-vdW-DF2, 0.50 (55%) in r²SCAN+rVV10, 0.35 (39%) in optB88-vdW and 0.16 (18%) in RPBE. On average rev-vdW-DF2 put the 7 from the gas 0.56 eV (77%) too low, the 5 splittings on the surface 0.29 eV (31%) too low and the 3 recombinations 0.28 eV (22%) too high. In rev-vdW-DF2, 29 differences between them of over 0.2 eV (0.87 on average) were 58% off, and 86% had the right sign. So rev-vdW-DF2 missed our pass mark (0.2 eV and 25%, with differences under 50% off and 85% right in sign). RPBE met it. Trends between faces are barely tested. No measured case had a halogen, a precursor or a large ligand, or was on Mo or a silicide."], "members": [{"member": "Ir(111)", "rev-vdW-DF2": 0.41, "r²SCAN+rVV10": 0.3, "optB88-vdW": 0.5, "RPBE": 0.47}, {"member": "IrAl(110)", "rev-vdW-DF2": 0.49, "r²SCAN+rVV10": 0.42, "optB88-vdW": 0.56, "RPBE": 0.58}], "agreement": {"margin": 0.05, "all methods but RPBE": {"on_each_member's_sign": {"agree": 2, "disagree": 0}, "on_each_pair's_order": {"agree": 1, "disagree": 0}}, "all methods": {"on_each_member's_sign": {"agree": 2, "disagree": 0}, "on_each_pair's_order": {"agree": 1, "disagree": 0}}, "r²SCAN+rVV10 against rev-vdW-DF2": {"on_each_member's_sign": {"agree": 2, "disagree": 0}, "on_each_pair's_order": {"agree": 1, "disagree": 0}, "mean_difference": -0.09, "mean_absolute_difference_as_percent_of_the_mean_size": 20.0, "mean_absolute_difference_in_changes_between_members_as_percent_of_their_mean_size": 50.0}, "optB88-vdW against rev-vdW-DF2": {"on_each_member's_sign": {"agree": 2, "disagree": 0}, "on_each_pair's_order": {"agree": 1, "disagree": 0}, "mean_difference": 0.08, "mean_absolute_difference_as_percent_of_the_mean_size": 17.8, "mean_absolute_difference_in_changes_between_members_as_percent_of_their_mean_size": 25.0}, "RPBE against rev-vdW-DF2": {"on_each_member's_sign": {"agree": 2, "disagree": 0}, "on_each_pair's_order": {"agree": 1, "disagree": 0}, "mean_difference": 0.075, "mean_absolute_difference_as_percent_of_the_mean_size": 16.7, "mean_absolute_difference_in_changes_between_members_as_percent_of_their_mean_size": 37.5}}}]}